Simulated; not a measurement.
{"formula": "MnNi5Zn4", "space_group": "P4/mmm", "property": "Bader charges", "method": {"name": "r²SCAN, with Bader's analysis of the density", "program": "our DFT code", "known_error": "In our tests on over 100 crystals, our DFT code's and VASP's mean charges of an element differed by 0.01 e in the median, and by about 0.3 e at most, in perchlorates, where our DFT code's match a calculation with all the electrons."}, "notes": ["Sites are numbered by element in the order of the structure's list, and are given only where an element's atoms differ by 0.05 e or more.", "A Bader charge is not an oxidation state: in a salt it's usually smaller, and in an alloy it also counts how the atoms share the space.", "Our own script averages the atoms' charges, and gives any maximum of the density on a bond between two like atoms of a non-metal or metalloid to those atoms.", "Electrons between the atoms, as in an electride, count as an atom's unless the density has a maximum there.", "The remaining notes are on the crystal's structure and ground state.", "r²SCAN can give a metal moments that are too large, or that the real one lacks, and can choose the wrong order."], "caution": "The crystal's structure or ground state is in some doubt; see the notes after the results.", "values": {"mean_charges_e": {"Mn": 0.61, "Ni": -0.3, "Zn": 0.22}, "charges_of_unlike_sites_e": {"Ni1": -0.23, "Ni2": -0.4, "Ni3": -0.24}, "mean_basin_volumes_Å3": {"Mn": 10.8, "Ni": 12.3, "Zn": 11.2}}, "structure": {"cell": {"a": 2.874, "c": 14.209}, "sites": [["Mn", "1a", 0, 0, 0], ["Ni", "1d", 0.5, 0.5, 0.5], ["Ni", "2h", 0.5, 0.5, 0.1019], ["Ni", "2h", 0.5, 0.5, 0.3022], ["Zn", "2g", 0, 0, 0.2025], ["Zn", "2g", 0, 0, 0.401]], "relaxed_in": "r²SCAN", "starting_structure": "a calculated one from the Alexandria database"}, "ground_state": {"method": "r²SCAN", "program": "our DFT code", "energy_above_hull_meV_per_atom": 16, "magnetic_order": "ferromagnetic", "kind_of_order_is_decided_in_this_method": false}, "notes_on_the_results": {"notes": ["The remaining notes are on the crystal's structure and ground state.", "The magnetic order is undecided, since the lowest states are too close to rank with confidence."]}, "run_times": {"this_property": ["Our DFT code, r²SCAN single point with Bader charges (10 atoms, 784 k-points, spin-polarised): 2.2 min on 4 vCPUs (AMD EPYC)."]}}